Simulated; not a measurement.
{"formula": "Ni5IrCu2", "space_group": "Immm", "property": "magnetic moments under pressure", "method": {"name": "r²SCAN, from cells of slightly less and more volume with the shape and atoms relaxed, at 0 K", "program": "dft", "known_error": "In our tests of r²SCAN on three strongly magnetic metals, the net moment's fall with pressure was within 12% of the measured one in two of them, but three times too small in YFe₂, and in 29 crystals whose d ln m/d ln V was 1 or more, another meta-GGA found no magnetic order in half, and typically differed by a factor of two in the rest."}, "notes": ["The values leave out spin–orbit coupling.", "The remaining notes are on the crystal's structure and ground state.", "r²SCAN can give a metal moments that are too large, or that the real one lacks, and can choose the wrong order."], "structure": {"cell": {"a": 5.027, "b": 5.063, "c": 7.106}, "sites": [["Ni", "2a", 0, 0, 0], ["Ni", "8k", 0.25, 0.25, 0.25], ["Ir", "2b", 0, 0.5, 0.5], ["Cu", "2c", 0.5, 0.5, 0], ["Cu", "2d", 0.5, 0, 0.5]], "relaxed_in": "r²SCAN", "starting_structure": "a calculated one from the Alexandria database"}, "values": {"log_moment_slope_with_log_volume": 1.53, "hydrostatic_bulk_modulus_GPa": 218}, "ground_state": {"method": "r²SCAN", "program": "dft", "energy_above_hull_meV_per_atom": 45, "magnetic_order": "ferromagnetic"}, "notes_on_the_results": {"notes": ["With 2% less and more volume (steps of 0.02 in ln V), and the shape and atoms relaxed, in the same magnetic order, the pressure changes by +4.56 and −4.16 GPa, which is a bulk modulus of 218 GPa. Each 1% of volume changes a by 0.33%, b by 0.35% and c by 0.33%.", "The integral of the spin density's size, which is 0.58 μB per atom, changes by −3.40% when squeezed and by +2.72% when stretched, so d ln m/d ln V is 1.53. The net moment changes by −0.116 and +0.087 μB per formula unit."]}, "run_times": {"this_property": ["r²SCAN relaxation in a fixed cell, 8 runs (8 atoms, 10×10×10 k-mesh, spin-polarised, 1 step): 19 to 48 s each on 16 vCPUs, summing to 4.2 min."]}}